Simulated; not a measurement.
{"formula": "Ca2PtGa6", "space_group": "P-3m1", "property": "relaxed structure and formation energy", "method": {"name": "r²SCAN", "program": "dft", "known_error": "On alloys and other crystals with few anions or none in our tests, it missed measured formation enthalpies by 0.05 eV per atom and volumes by 1.5% on average. Its competing phases and elements may have used any of our builds. Put on one zero, their energies agreed within 0.13 meV per atom in nine of ten, but about one magnetic run in fifty ended in another state."}, "notes": ["A learned potential took the relaxation's first steps, and DFT finished it. No distortion of lower symmetry was looked for, except any that an order of spins or orbitals brings, so the crystal may be unstable against one.", "The values with spin–orbit coupling rest on a further run, with no atom moved. All the others leave it out.", "The hull is built from a list of measured and predicted phases of these elements, in the same method. Most of those were relaxed by a learned potential and then loosely by DFT, which in a few left the potential's cell as it was.", "In our tests the cohesive energies of 22 transition metals missed by 0.4 eV per atom on average, and a compound carries its elements' errors in proportion.", "The states at the Fermi level are averaged over about 0.1 eV.", "The formation energy is relative to fcc Ca, fcc Pt and α-Ga.", "Our list of phases has no other structure of this formula, so none was compared."], "structure": {"cell": {"a": 5.722, "c": 5.989}, "sites": [["Ca", "2d", "1/3", "2/3", 0.128], ["Pt", "1a", 0, 0, 0], ["Ga", "6i", 0.1722, 0.8278, 0.6684]], "relaxed_in": "r²SCAN", "before_relaxation": {"source": "a calculated one from the Alexandria database", "space_group": "P-3m1", "cell": {"a": 5.89, "c": 5.86}, "sites": [["Ca", "2d", "1/3", "2/3", 0.143], ["Pt", "1a", 0, 0, 0], ["Ga", "6i", 0.1745, 0.8255, 0.6707]]}}, "values": {"formation_energy_eV_per_atom": -0.571, "energy_above_hull_meV_per_atom": 63, "cohesive_energy_eV_per_atom": 3.56, "band_gap_eV": 0.0, "states_at_fermi_level_per_eV_per_atom": 0.39, "unenhanced_sommerfeld_coefficient_mJ_per_K2_per_mol_of_atoms": 0.92, "density_g_per_cm3": 6.78, "volume_Å3_per_atom": 18.87, "magnetic_order": "none", "formation_energy_with_spin_orbit_eV_per_atom": -0.567, "band_gap_with_spin_orbit_eV": 0.0, "states_at_fermi_level_with_spin_orbit_per_eV_per_atom": 0.37, "dimensions_of_bonding": 3, "is_polar": false, "nearest_neighbours_Å": {"Pt–Ga": 2.62, "Ca–Ga": 3.11}, "neighbours": {"Ca": "12 Ga (6 at 3.11, 3 at 3.18 and 3 at 3.61 Å), 3 Pt at 3.39 Å and 3 Ca at 3.64 Å", "Pt": "6 Ga at 2.62 Å and 6 Ca at 3.39 Å [icosahedron]", "Ga": "1 Pt at 2.62 Å, 6 Ga (2 at 2.64, 2 at 2.77 and 2 at 2.96 Å) and 4 Ca (2 at 3.11, 1 at 3.18 and 1 at 3.61 Å)"}, "lowest_mixture_of_other_formulas": [{"formula": "CaPtGa3", "space_group": "Cmcm", "share_of_atoms": 0.556, "formation_energy_eV_per_atom": -0.751, "structure_is_by_analogy": true}, {"formula": "CaGa4", "space_group": "I4/mmm", "share_of_atoms": 0.278, "formation_energy_eV_per_atom": -0.422, "structure_is_from": "the Materials Project"}, {"formula": "CaGa2", "space_group": "P6_3/mmc", "share_of_atoms": 0.167, "formation_energy_eV_per_atom": -0.601, "structure_is_from": "the Materials Project"}], "energy_above_that_mixture_meV_per_atom": 63}, "notes_on_the_results": {"notes": ["No moments survive from a start with parallel spins."]}, "run_times": {"relaxation_and_ground_state": ["The learned potential PET-MAD, first guess at the structure, which DFT may not use (9 atoms): 15 s on 4 vCPUs (AMD EPYC).", "r²SCAN single point, 4 runs (9 atoms): from 7 s (180 k-points, light settings) to 30 s (675 k-points) on 4 vCPUs, summing to 57 s.", "r²SCAN relaxation (9 atoms, 336 k-points, 5 steps): 8 s on 16 vCPUs (AMD EPYC).", "r²SCAN single point with band energies (9 atoms, 336 k-points, bands at 189 k-points): 12 s on 16 vCPUs (AMD EPYC).", "r²SCAN single point with density of states (9 atoms, 5×5×5 k-mesh, 10×10×10 k-mesh for the density of states): 20 s on 4 vCPUs (AMD EPYC).", "r²SCAN+SOC single point with density of states (9 atoms, 5×5×5 k-mesh, 10×10×10 k-mesh for the density of states): 21 s on 16 vCPUs (AMD EPYC).", "Together these used 17 vCPU-minutes."]}}